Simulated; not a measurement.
{"formula": "Ba2Mg(BO3)2", "space_group": "R-3m", "property": "point defect", "of": {"defect": "F on O's site"}, "method": {"name": "HSE06 supercell at one k-point, with the atoms held where r²SCAN left them after a search in PBEsol, and corrected for its size", "program": "VASP 6.6.1, with our DFT code for the band gap and the permittivities, and pydefect 0.10.1 for the correction"}, "notes": ["Charges from +1 to −1 were calculated, in a supercell of 66 atoms whose images lie 9.9 Å apart. There, at one mean-value k-point, away from Γ, VASP relaxed ten defect structures with PBEsol, and then, with r²SCAN, the best at each charge that the defect held. A relaxation stops, often at its first step in the second functional, once it is predicted to gain under 4 meV more in the first or 8 meV in the second, and that gain is counted. One that runs out of steps may have up to 50 meV left. The size correction (after Kumagai and Oba) uses a static permittivity of 10.7 to 12.5 by axis.", "Only the nearest neighbours are listed, so longer bonds may be left out.", "The remaining notes are on the crystal's structure and ground state.", "The gap in r²SCAN is typically 20 to 30% too narrow, by our tests."], "caution": "Some of these results are doubtful; see the notes after them.", "structure": {"cell": {"a": 5.352, "c": 16.563}, "sites": [["Ba", "6c", 0, 0, 0.2238], ["Mg", "3a", 0, 0, 0], ["B", "6c", 0, 0, 0.4101], ["O", "18h", 0.1495, 0.8505, 0.5908]], "relaxed_in": "r²SCAN", "starting_structure": "a measured one from the Crystallography Open Database"}, "values": {"host_band_gap_eV": 6.61, "stable_charges": [1, -1], "transition_levels": [{"charges": "+1/-1", "above_valence_band_eV": 4.15, "below_conduction_band_eV": 2.46}]}, "ground_state": {"method": "r²SCAN", "program": "our DFT code", "energy_above_hull_meV_per_atom": 0, "magnetic_order": "none"}, "notes_on_the_results": {"notes": ["VASP then ran HSE06 on three of the defect's structures and on the perfect cell, with the atoms held. Those are the states that were stable in r²SCAN or might become so, and the hybrid hasn't tested any other charge. The valence-band top is the perfect cell's highest level, moved by r²SCAN's step from its k-point to the true top, and the gap of 6.6 eV is HSE06's by our DFT code.", "As the Fermi level rises through the gap, the defect's charge goes from +1 to −1. (+1/−1) lies 4.15 eV above the valence-band top and 2.46 eV below the conduction-band bottom. It takes more than one electron at once (negative U), and there the charge 0 lies 0.71 eV higher.", "Counting from the valence-band top, the study from r²SCAN's energies, in the same gap, has (+1/−1) at 4.15 eV.", "At a charge of +1, it has 1 B at 1.50 Å, where O had 1 B at 1.39 Å and 1 Mg at 2.12 Å (of which 1 Mg is now 2.35 Å away). At a charge of −1, it has 1 Mg at 1.94 Å, 1 B at 2.25 Å and 2 Ba at 2.71 to 2.75 Å, where O had 1 B at 1.39 Å, 1 Mg at 2.12 Å and 2 Ba at 2.74 Å, and lies 0.4 Å off the site, and one B atom has moved 0.8 Å away from the defect's site.", "HSE06 often makes so wide a gap too narrow, by a few tenths of an eV or, in the widest, by over 2 eV, so levels may lie further from one edge or both than is given, and one just inside the true gap may be missed."], "on_the_method": {"known_error": "Twenty donors' levels were 0.13 eV from measured ones on average, but the eight deeper than 0.1 eV were 0.3 off and the worst 1.2."}}, "run_times": {"this_property": ["Our DFT code, r²SCAN single point (11 atoms, 108 k-points): 3 s on 4 vCPUs (AMD EPYC 9R45).", "Our DFT code, HSE06 single point with band energies (11 atoms, 50 k-points, bands at 1 k-point): 16 s on 16 vCPUs (AMD EPYC).", "Our DFT code, r²SCAN single point with band energies (11 atoms, 196 k-points, bands at 4 k-points): 7 s on 4 vCPUs (AMD EPYC).", "Our DFT code, r²SCAN DFPT Γ-point phonons, permittivity and Born charges with their ground state (11 atoms, 108 k-points, further k-points of its own for the field's response): 48 s on 4 vCPUs (Intel Xeon 6975P-C).", "pydefect, finite-size charge corrections, 11 runs: 2 to 3 s each on 4 vCPUs (AMD EPYC), summing to 23 s.", "Its runs, timed or not, include those on the perfect crystal, and the semilocal search for the defect's structures."]}}